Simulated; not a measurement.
{"formula": "GdMg2Ag", "space_group": "Fm-3m", "property": "orbital make-up of the electronic states", "method": {"name": "r²SCAN, with Löwdin's projections of the states", "program": "our DFT code", "known_error": "In our tests on 61 crystals, our DFT code and VASP agreed within 0.05 eV on a centre and 1 point on a share nine times in ten, but another choice of orbitals often changes a share by 10 to 60% of itself, and typically moves a centre by 0.1 eV, or by 0.3 for an early metal's d and 0.7 for a metal's p."}, "notes": ["Our DFT code projects the states on free atoms' orbitals, made orthogonal by Löwdin's method, and our own script averages over energy, so counts and shares are approximate.", "A shell's centre is the mean energy of the middle 80% of its filled states, over all its element's atoms, and its marks are the means around their 10% and 90% points. Its count includes its share of the bonds, so a formally empty shell has one too.", "r²SCAN puts Gd's filled 4f states about 3 eV too high, and its empty ones too low.", "Energies are from the Fermi level, and states are counted down to −12 eV, or −17 for Gd 5d. A shell may have gaps between its marks, so its centre is a mean and needn't be a level. Weight in a distant band can pull a mark far out, and the centre too.", "Densities of states are of both spins, and are converged to about 5%, except beside narrow peaks and in dips. Those at the Fermi level are averaged over about 0.1 eV, so beside a steep edge they take in its tail.", "The rest of the states lies in shells that aren't named, such as most elements' outer s, or in no orbital, as between the atoms. Most metals' empty p shells aren't projected on, so their neighbours' counts and shares take in part of that weight.", "The d shell of Gd is wide enough to take in part of the neighbours' states, so its weight in the filled states and at the Fermi level can be too high.", "These states are calculated without spin–orbit coupling, which would split Gd 4f.", "The remaining notes are on the crystal's structure and ground state.", "A real form can lie above another if it is made at high pressure or temperature. DFT can also misrank two forms, as r²SCAN puts rutile above anatase, and hcp Co above bcc.", "r²SCAN can choose the wrong magnetic order in a metal."], "caution": "The crystal's structure or ground state is in some doubt; see the notes after the results.", "structure": {"cell": {"a": 7.062}, "sites": [["Gd", "4a", 0, 0, 0], ["Mg", "8c", 0.25, 0.25, 0.25], ["Ag", "4b", 0.5, 0.5, 0.5]], "relaxed_in": "r²SCAN", "starting_structure": "a calculated one from the Materials Project"}, "values": {"filled_shells": {"Gd 5d": {"electrons_per_atom": 3.2, "centre_eV": -1.39, "lower_mark_eV": -4.1, "upper_mark_eV": -0.3}, "Gd 4f": {"electrons_per_atom": 7.0, "centre_eV": -5.7, "lower_mark_eV": -5.7, "upper_mark_eV": -5.7}, "Ag 4d": {"electrons_per_atom": 9.8, "centre_eV": -4.72, "lower_mark_eV": -5.0, "upper_mark_eV": -4.3}}, "states_at_the_fermi_level_per_eV_per_atom": 0.39, "mean_states_per_eV_per_atom_in_ranges_from_the_fermi_level": {"−1.5 to 0 eV": 0.56, "−0.3 to 0 eV": 0.46, "0 to 0.3 eV": 0.32, "0 to 1.5 eV": 1.08}, "shares_at_the_fermi_level_percent": {"Gd 5d": 64, "Ag 4d": 4, "Gd 4f": 1, "the rest": 31}, "states_at_the_fermi_level_per_eV_per_atom_of_its_element": {"Gd 5d": 1.0, "Gd 4f": 0.021, "Ag 4d": 0.058}}, "ground_state": {"method": "r²SCAN", "program": "our DFT code", "energy_above_hull_meV_per_atom": 134, "magnetic_order": "antiferromagnetic"}, "notes_on_the_results": {"notes": ["Within 1.5 eV of the Fermi level the density of states, per eV and atom and averaged over about 0.1 eV, is highest (7.41) at the upper end of that range. Within 1.5 eV of the Fermi level it is lowest (0.30) at +0.15 eV.", "The remaining notes are on the crystal's structure and ground state.", "Another structure of this formula, one from Alexandria in space group Cmcm, lies 131 meV per atom below the crystal.", "In its magnetic order, a distortion strains the crystal by up to 1.4%, which is averaged out in the structure that is given."]}, "run_times": {"this_property": ["Our DFT code, r²SCAN single point with density of states (8 atoms, 245 k-points, 1,521-point k-mesh for the density of states, spin-polarised): 34 s on 16 vCPUs (AMD EPYC)."]}}